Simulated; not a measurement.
{"formula": "Ag3VO4", "space_group": "C2/c", "property": "dielectric response", "method": {"name": "r²SCAN perturbation theory, at 0 K", "program": "dft"}, "notes": ["In our tests on crystals that have gaps under 1.5 eV and no Pb or Bi, the electronic permittivity was up to 40% off.", "The indices and the reflectance, at normal incidence, hold well below the gap and above the vibrations, and the polarisability is by Clausius and Mossotti's relation. A single permittivity is a mean over directions, and the single index and the reflectance follow from the mean electronic permittivity. The principal indices are listed lowest first, and the birefringence is their spread.", "Tensors have x along a and y in the plane of a and b, and a Born tensor is that of the atom at its site's listed position, with a row for each direction of the field. An element's sites are numbered in the structure's order.", "The listed frequencies are harmonic, at Γ and transverse, with each degenerate set given once. Stability away from Γ wasn't calculated.", "The remaining notes are on the crystal's structure and ground state.", "r²SCAN puts Cu's and Ag's filled d levels too high, so such a compound's gap is typically 0.8 to 1.5 eV too narrow, and can close."], "caution": "Some of these results are doubtful; see the notes after them.", "structure": {"cell": {"a": 10.083, "b": 4.986, "c": 10.202, "beta": 115.64}, "sites": [["Ag", "4a", 0, 0, 0], ["Ag", "8f", 0.2378, 0.4528, 0.0945], ["V", "4e", 0, 0.5358, 0.25], ["O", "8f", 0.0931, 0.3329, 0.3979], ["O", "8f", 0.1207, 0.2653, 0.7127]], "relaxed_in": "r²SCAN", "starting_structure": "a measured one from the Crystallography Open Database"}, "values": {"static_permittivity": 10.4, "electronic_permittivity": 5.7, "ionic_permittivity": 4.72, "refractive_index": 2.39, "principal_refractive_indices": [2.339, 2.344, 2.48], "birefringence": 0.141, "reflectance_below_the_gap": 0.168, "electronic_polarisability_Å3_per_formula_unit": 16.9, "static_permittivity_tensor": [[11.3, 0, 0.2], [0, 9.7, 0], [0.2, 0, 10.2]], "electronic_permittivity_tensor": [[5.49, 0, 0.12], [0, 5.5, 0], [0.12, 0, 6.13]], "born_charges_e": [{"site": "Ag1", "mean": 1.36, "tensor": [[1.07, -0.16, -0.2], [-0.35, 1.51, -0.21], [-0.22, -0.06, 1.5]]}, {"site": "Ag2", "mean": 1.18, "tensor": [[1.1, -0.21, 0.02], [-0.01, 1.19, -0.23], [0.12, -0.07, 1.24]]}, {"site": "V", "mean": 4.09, "tensor": [[4.02, 0, 0.16], [0, 3.58, 0], [0.38, 0, 4.66]]}, {"site": "O1", "mean": -2.0, "tensor": [[-1.1, 0.25, -0.42], [0.24, -2.05, 0.85], [-0.43, 1.55, -2.84]]}, {"site": "O2", "mean": -1.9, "tensor": [[-2.54, 0.96, 0.41], [0.9, -1.69, -0.23], [0.23, 0.01, -1.48]]}], "infrared_active_frequencies_cm-1": [39, 44, 63, 66, 70, 73, 100, 114, 115, 136, 184, 203, 218, 220, 279, 324, 325, 365, 425, 426, 710, 735, 744, 782], "permittivity_that_each_adds": [0.11, 0.74, 0.0, 0.06, 0.15, 0.21, 0.0, 0.24, 0.05, 1.05, 0.39, 0.12, 0.02, 0.12, 0.0, 0.02, 0.07, 0.01, 0.1, 0.09, 0.4, 0.28, 0.44, 0.01], "other_optical_frequencies_cm-1": [40, 55, 80, 81, 99, 104, 118, 138, 196, 205, 227, 280, 318, 322, 378, 420, 423, 716, 725, 788, 819], "highest_polar_longitudinal_frequency_cm-1": 827}, "measured": ["The measured highest Raman-active phonon that isn't an LO mode is 822 cm⁻¹, at room temperature, by Raman spectroscopy, on a powder (Cruvinel et al., Ceramics International, 2024).", "The measured static permittivity is 13, at room temperature, by impedance spectroscopy, on a polycrystal (Cloet et al., Chemistry of Materials, 2012).", "A measured frequency includes anharmonicity, which a harmonic one leaves out, and a mode that the measurement doesn't see can lie higher.", "A static permittivity can change greatly with temperature where a phonon is soft."], "ground_state": {"method": "r²SCAN", "program": "dft", "energy_above_hull_meV_per_atom": 0, "magnetic_order": "none"}, "notes_on_the_results": {"notes": ["The k-mesh may be coarse for the vibrations. It wasn't refined further, since a small error in their forces would change the static permittivity by under 4%.", "The least direct gap is only 1.47 eV in r²SCAN, whose gaps are usually too narrow, so the electronic permittivity and the figures that follow from it may be too large. In our tests r²SCAN's ε∞ was 7% above measurement in GaAs, but 29% in Cu₂O, whose band edge has d states.", "Of the 4.72 that the ions add to the mean permittivity, 1.05 comes from the vibration at 136 cm⁻¹ (kinetic energy 38% O, 32% Ag and 30% V), 0.74 from that at 44 cm⁻¹ (91% Ag) and 0.44 from that at 744 cm⁻¹ (67% O and 33% V). The lowest vibration that adds 0.1 or more is at 39 cm⁻¹ (97% Ag), and adds 0.11. The polar vibrations' mean frequency, weighted by what each adds and taken over inverse squares, is 86 cm⁻¹.", "The lowest optical vibration's kinetic energy is 97% Ag, and the highest one's 69% O and 31% V.", "The structure's symmetry forbids piezoelectricity."], "on_the_method": {"known_error": "In our tests against measurements, in r²SCAN, electronic permittivities over 5, in transition metals' compounds, were typically 16% too high (12 crystals), and static ones under 20 in those compounds were 13% off (10, mostly measured at room temperature)."}}, "run_times": {"this_property": ["r²SCAN DFPT Γ-point phonons, permittivity and Born charges with their ground state (16 atoms, 120 k-points, further k-points of its own for the field's response): 2.8 min on 16 vCPUs (AMD EPYC)."]}}